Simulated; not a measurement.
{"formula": "NbMoBr6Cl4", "space_group": "P1", "property": "effective masses", "method": {"name": "r²SCAN+U+rVV10 without spin–orbit coupling or phonons, as the bare bands' conductivity masses, averaged over each edge's carriers at 300 K", "program": "The DFT code and BoltzTraP2 26.3.1"}, "notes": ["A carrier's mass is the harmonic mean over directions.", "The distance to the next band is the least at one k-point, among the states within 0.1 eV of the edge.", "A density-of-states mass is that of one band with both spins which would hold as many carriers.", "The moments are held in their order, which a real crystal may have lost at 300 K. Another order, even of nearly the same energy, can halve or double a heavy mass.", "Values are capped at 50 mₑ. A heavier mass is only rough, and the interpolation's noise can make it far too light.", "These masses can depend strongly on the U, and with the same U two codes differed by a quarter in one of our tests. Real carriers in such a crystal may hop as small polarons, which are left out.", "Coordinates of k are in the reciprocal axes of the conventional cell.", "The remaining notes are on the crystal's structure and ground state.", "r²SCAN+U+rVV10 can choose the wrong magnetic order, or give one to a crystal that really has none."], "caution": "Some of these results are doubtful; see the notes after them.", "structure": {"cell": {"a": 6.138, "b": 6.776, "c": 9.561, "alpha": 107.1, "beta": 91.34, "gamma": 114.22}, "sites": [["Nb", "1a", 0, 0, 0], ["Mo", "1a", 0.2038, 0.4227, 0.431], ["Br", "1a", 0.0178, 0.4037, 0.6521], ["Br", "1a", 0.1996, 0.0367, 0.7871], ["Br", "1a", 0.3731, 0.4046, 0.176], ["Br", "1a", 0.5576, 0.7825, 0.5559], ["Br", "1a", 0.6422, 0.6433, 0.8881], ["Br", "1a", 0.8364, 0.0267, 0.2648], ["Cl", "1a", 0.2198, 0.8339, 0.0781], ["Cl", "1a", 0.3848, 0.1975, 0.4554], ["Cl", "1a", 0.8167, 0.2311, 0.9788], ["Cl", "1a", 0.9906, 0.5893, 0.3562]], "relaxed_in": "r²SCAN+U+rVV10 (U = 2.7 eV on Mo)", "starting_structure": "a calculated one from the Open Quantum Materials Database"}, "values": {"electron_mass_mₑ": 3.6, "electron_masses_by_direction_mₑ": {"at 5° from [1−10]": 1.6, "at 3° from [110]": 5.1, "at 3° from the normal to the ab plane": "over 50"}, "electron_density_of_states_mass_mₑ": 3.1, "effective_density_of_conduction_states_at_300_K_per_cm3": 1.4e+20, "conduction_bottom_at": "Γ", "distance_to_the_next_conduction_band_of_its_spin_eV": 0.19, "distance_to_the_conduction_bottom_of_the_other_spin_eV": 0.87, "hole_mass_mₑ": 7.4, "hole_masses_by_direction_mₑ": {"at 9° from [110]": 4.4, "at 11° from [1−10]": 10, "at 12° from the normal to the ab plane": 12}, "hole_density_of_states_mass_mₑ": 4.8, "effective_density_of_valence_states_at_300_K_per_cm3": 2.6e+20, "valence_top_at": "near k = (0.41, 0.02, 0.22)", "distance_to_the_next_valence_band_of_its_spin_eV": 0.31, "distance_to_the_valence_top_of_the_other_spin_eV": 0.36}, "ground_state": {"method": "r²SCAN+U+rVV10", "program": "dft", "energy_above_hull_meV_per_atom": 77, "magnetic_order": "ferromagnetic", "kind_of_order_is_decided_in_this_method": false}, "notes_on_the_results": {"notes": ["Electrons, whose edge lies at Γ: 1.63 mₑ at 5° from [1−10], 5.14 at 3° from [110] and 58 at 3° from the normal to the ab plane, with a harmonic mean of 3.63. Their density-of-states mass, that of one band with both spins which would hold as many carriers as all their valleys do, is 3.15 mₑ. At the edge's own wavevector, the next band of its spin lies 0.41 eV higher. Among the states within 0.1 eV of the edge, that vertical distance falls to about 0.19 eV. The other spin's edge lies about 0.87 eV higher.", "HSE06 puts the valence top at zone-boundary point k = (0.5, 0, 0), so the holes' masses may differ from these.", "The gap of these bands, 0.72 eV, is well under HSE06's, 1.30, so their edges may be other states than the real ones, or have other shapes.", "The remaining notes are on the crystal's structure and ground state.", "The magnetic order is undecided, since the lowest states are too close to rank with confidence.", "The gap in r²SCAN+U+rVV10 may be too narrow, but a U on Mo or W can also open a gap in a crystal that is really a metal."], "on_the_method": {"known_error": "We have no test on magnets or on crystals of molecules or on bands as narrow as its electrons' and holes', whose masses depend strongly on the functional and the U, and whose real carriers often hop as small polarons."}}, "run_times": {"this_property": ["r²SCAN+U+rVV10 single point with band energies, 6 runs (12 atoms, 120 k-points, spin-polarised): from 24 s (bands at 2 k-points) to 2.1 min (bands at 320 k-points) on 16 vCPUs, summing to 6.2 min.", "BoltzTraP2, band interpolation and Boltzmann transport (12 atoms, 7 bands, 602 irreducible k-points): 8 s on 4 vCPUs (Intel Xeon).", "Together these used 1.7 vCPU-hours."]}}